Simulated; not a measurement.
{"material": "amorphous Zn₇₅Sn₁₆Ge₉ oxide", "family": "amorphous oxide semiconductors", "design": {"base": "Zn", "second": "Ge", "second_percent": 9, "third": "Sn", "third_percent": 16, "fourth": null, "fourth_percent": 0}, "nominal_atomic_percent": {"Ge": 4.0, "O": 55.56, "Sn": 7.11, "Zn": 33.33}, "method": "The learned potential PET-MAD-S 1.6 cooled 6 melts of about 99 atoms (starting temperature 2400 to 2600 K) at 53 to 58 K/ps, with its pressure corrected to DFT's, to 45% of their starting temperature, and then to 300 K in a few ps. r²SCAN+rVV10 then relaxed each glass's atoms and volume at 0 K. Springs kept the hot anions from pairing. So fast a quench leaves more disorder than a real glass has, and the composition may really crystallise or unmix. VASP then calculated the cells in r²SCAN+rVV10 at one k-point, without spin. A cell counts as relaxed if no force is over 0.15 eV/Å. A learned potential proposes how the ions follow a strain or a field, and directions in which it slides are pinned. That can leave one cell's modulus a fifth too high. The moduli are Voigt's averages, an upper bound. Neighbours are counted within 1.32 times the cation's usual distance to its three nearest anions, and their means are over the cations. The mean bond length averages each kind of bond's median. The formation energy is from the elements' crystals and molecules, whose runs had their own cutoff and k-meshes, with no correction. The electrons' responses are plain r²SCAN's. ε∞ is from our DFT code, by perturbation theory on a 3×3×3 mesh, with the cells as VASP had relaxed them. The ions' part of κ is VASP's, with Born charges from a finite field at one k-point. The spectrum is VASP's, of independent electrons on a 3×3×3 mesh, with the empty bands raised by HSE06's shift. Tauc's line is fitted where α is 30,000 to 200,000 per cm, and no gap is given where it ends well below the cells' lowest transitions. The index is at 633 nm, from our DFT code's ε∞, with that spectrum's dispersion.", "check_against_measurements": {"summary": "Against measurements on dense films and bulk glasses of oxides and oxynitrides, this method's mean error, and its root-mean-square error in a change, were: density 1% low and 5% (45 cases); Young's modulus 18% low and 21% (29 cases); index 1% high and 3% (34 cases); dielectric constant κ 3% low and 37% (76 cases); Tauc gap 13% low and 23% (31 cases, and 1 with no value). Over amorphous materials of all sorts, they were 1% high and 2% for 50 bond lengths, and 1% high and 13% for 53 coordination numbers. No formation energy or thermal conductivity was compared. Those cases had ε∞ from VASP's finite field at one k-point, so the index and κ with our DFT code's ε∞ haven't been compared with measurements.", "properties": {"density": {"bar": "met", "least_change_taken_as_resolved": "12%"}, "Young's modulus": {"bar": "missed, with an error in a change of 21% (23% among films), against a bar of 11% and 64% for predicting no change", "least_change_taken_as_resolved": "26%"}, "refractive index": {"bar": "missed, with an error in a change of 4.1% among films, against a bar of 3.5% and 19% for predicting no change", "least_change_taken_as_resolved": "7%"}, "dielectric constant κ": {"bar": "missed, with an error in a change of 37% (45% among films), against a bar of 15% and 90% for predicting no change", "least_change_taken_as_resolved": "57%"}, "mean bond length": {"bar": "missed, with an error in a change of 2.7% among films, against a bar of 2% and 22% for predicting no change", "least_change_taken_as_resolved": "4%"}, "mean coordination number": {"bar": "missed, with an error in a change of 13% (15% among films), against a bar of 10% and 69% for predicting no change", "least_change_taken_as_resolved": "17%"}}}, "density_g_per_cm3": {"mean": 5.703, "standard_error": 0.052, "cells": 6}, "youngs_modulus_gpa": {"mean": 101.631, "standard_error": 4.249, "cells": 6}, "refractive_index": {"mean": 2.08, "standard_error": 0.007, "cells": 4}, "static_dielectric_constant": {"mean": 12.782, "standard_error": 0.409, "cells": 4}, "mean_coordination": {"mean": 4.511, "standard_error": 0.037, "cells": 6}, "mean_bond_length_angstrom": {"mean": 1.985, "standard_error": 0.001, "cells": 6}, "formation_energy_ev_per_atom": {"mean": -1.639, "standard_error": 0.005, "cells": 6}, "reuss_lower_bound_on_youngs_modulus_gpa": 96.203, "neighbours": {"Ge": {"O": {"number": 4.208, "median_distance_angstrom": 1.773}}, "O": {"Ge": {"number": 0.306, "median_distance_angstrom": 1.773}, "Sn": {"number": 0.718, "median_distance_angstrom": 2.058}, "Zn": {"number": 2.585, "median_distance_angstrom": 1.99}}, "Sn": {"O": {"number": 5.643, "median_distance_angstrom": 2.058}}, "Zn": {"O": {"number": 4.308, "median_distance_angstrom": 1.99}}}, "notes_on_the_results": {"remarks": ["HSE06's highest filled and lowest empty levels at Γ, which may be a defect's, lie 2.32, 2.62, 2.23, 2.60 eV apart in the cells. It puts the six levels on each side of the gap 1.25 eV further apart, on average, than r²SCAN does.", "No Tauc gap is given, since the fitted line ends below the cells' lowest transitions.", "The cells' own indices are 2.067, 2.070, 2.099, 2.085, and those cells' mean density is 5.741 g/cm³."]}, "run_times": ["r²SCAN response to a field in our DFT code, 4 runs (99 atoms): 26 to 35 s each on one H100."]}